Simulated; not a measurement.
{"formula": "Cd2Nb2O7", "space_group": "Fd-3m", "property": "relaxed structure and formation energy", "method": {"name": "r²SCAN", "program": "dft", "known_error": "On oxides and halides in our tests, it missed measured formation enthalpies by 0.07 eV per atom and volumes by 1% on average. Its competing phases and elements may have used one too. Put on one zero, their energies agreed within 0.13 meV per atom in nine of ten, but about one magnetic run in fifty ended in another state."}, "notes": ["A learned potential took the relaxation's first steps, and DFT finished it. No distortion of lower symmetry was looked for, except any that an order of spins or orbitals brings, so the crystal may be unstable against one.", "The hull is built from a list of measured and predicted phases of these elements, in the same method. Most of those were relaxed by a learned potential and then loosely by DFT, which in a few left the potential's cell as it was.", "In our tests the cohesive energies of 22 transition metals missed by 0.4 eV per atom on average, and a compound carries its elements' errors in proportion.", "A label such as O1 counts that element's sites, in the structure's order.", "The formation energy is relative to hcp Cd, bcc Nb and O₂ molecules.", "The gap in r²SCAN is typically 20 to 30% too narrow, by our tests."], "structure": {"origin_choice": 2, "cell": {"a": 10.389}, "sites": [["Cd", "16c", 0, 0, 0], ["Nb", "16d", 0.5, 0.5, 0.5], ["O", "8a", 0.125, 0.125, 0.125], ["O", "48f", 0.4317, 0.125, 0.125]], "relaxed_in": "r²SCAN", "before_relaxation": {"source": "a measured one from the Crystallography Open Database", "space_group": "Fd-3m", "origin_choice": 2, "cell": {"a": 10.37}, "sites": [["Cd", "16c", 0, 0, 0], ["Nb", "16d", 0.5, 0.5, 0.5], ["O", "8a", 0.125, 0.125, 0.125], ["O", "48f", 0.425, 0.125, 0.125]]}}, "values": {"formation_energy_eV_per_atom": -2.351, "energy_above_hull_meV_per_atom": 13, "cohesive_energy_eV_per_atom": 5.52, "band_gap_eV": 2.57, "gap_is_direct": false, "least_direct_gap_eV": 3.02, "density_g_per_cm3": 6.19, "volume_Å3_per_atom": 12.74, "magnetic_order": "none", "dimensions_of_bonding": 3, "is_polar": false, "nearest_neighbours_Å": {"Nb–O": 1.97, "Cd–O": 2.25}, "neighbours": {"Cd": "8 O (2 at 2.25 and 6 at 2.63 Å, the nearest two 180° apart)", "Nb": "6 O at 1.97 Å [NbO₆ octahedron]", "O1": "4 Cd at 2.25 Å", "O2": "2 Nb at 1.97 Å (138° apart) and 2 Cd at 2.63 Å"}, "shortest_distances_of_other_pairs_Å": {"Cd–Cd": 3.67, "Cd–Nb": 3.67, "Nb–Nb": 3.67}, "lowest_mixture_of_other_formulas": [{"formula": "CdNb2O6", "space_group": "Pbcn", "share_of_atoms": 0.545, "formation_energy_eV_per_atom": -2.608, "structure_is_from": "the Materials Project"}, {"formula": "Cd4Nb2O9", "space_group": "P-3c1", "share_of_atoms": 0.455, "formation_energy_eV_per_atom": -2.071, "structure_is_from": "Alexandria"}], "energy_above_that_mixture_meV_per_atom": 13}, "measured": ["Measured at an unlisted temperature: a = 10.370 Å (Comptes Rendus Hebdomadaires des Seances de l'Academie des Sciences 240, 2340, 1955; COD 1001178). The relaxed volume is 0.6% larger. In the measured cell, the relaxed fractional coordinates put every atom within 0.07 Å of its measured place.", "Measured: density 6.28 g/cm³ (cubic, 298 K).", "Measured: volume 12.67 Å³/atom (diffraction)."], "notes_on_the_results": {"notes": ["Through its 8 O, Cd shares edges with 6 Cd and 6 Nb. Through its 6 O, Nb shares edges with 6 Cd, and corners with 6 Nb (Nb–O–Nb 138°).", "Another structure of this formula, one from the Materials Project in space group Ima2, lies 2 meV per atom below the crystal, which counts as a tie, and has nearly the same volume.", "The relaxed crystal is itself among the listed phases, one from the Materials Project, and the Materials Project or the COD lists a sample in its space group.", "No moments survive from a start with parallel spins.", "The band gap is indirect, from L to Γ. The least direct gap lies at Γ."]}, "run_times": {"relaxation_and_ground_state": ["The learned potential PET-MAD, first guess at the structure, which DFT may not use (22 atoms): 9 s on 4 vCPUs (AMD EPYC).", "r²SCAN single point, 2 runs (22 atoms): 10 s (3×3×3 k-mesh, spin-polarised) and 10 s (5×5×5 k-mesh) on 4 vCPUs (AMD EPYC).", "r²SCAN relaxation (22 atoms, 3×3×3 k-mesh, 4 steps): 11 s on 4 vCPUs (AMD EPYC).", "r²SCAN single point with band energies, 2 runs (22 atoms, 3×3×3 k-mesh): 7 s (bands at 5 k-points) and 12 s (bands at 21 k-points) on 4 vCPUs (AMD EPYC).", "Together these used 3.9 vCPU-minutes."]}}